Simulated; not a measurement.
{"title": "First ligand exchange, on β-Si₃N₄(0001) with 6.0 NH₂ and 6.0 NH per nm²: CoCp₂ binds at N–H and loses Cp as CpH", "sort": "first ligand exchange", "process": "Steps of this sort occur in a precursor's half-cycle of atomic layer deposition. These molecules and this surface are one of many combinations that were calculated for comparison, and need not be a working process.", "equation": "N–H* + CoCp₂ → N–Co(C₅H₅)* + CpH", "notation": "A star marks what is bound to the surface. Cp is cyclopentadienyl.", "surface": "β-Si₃N₄(0001) with 6.0 NH₂ and 6.0 NH per nm²", "molecules": ["CoCp₂, bis(cyclopentadienyl)cobalt", "CpH, cyclopentadiene"], "series": [{"series": "on several surfaces: CoCp₂ binds at X–H and loses Cp as CpH", "what_changes": "the surface", "here": "β-Si₃N₄(0001) with 6.0 NH₂ and 6.0 NH per nm²"}, {"series": "on β-Si₃N₄(0001) with 6.0 NH₂ and 6.0 NH per nm²: M(C₅H₅)₂ binds at N–H and loses Cp as CpH", "what_changes": "the central atom M", "here": "Co"}, {"series": "on β-Si₃N₄(0001) with 6.0 NH₂ and 6.0 NH per nm²: CoL₂ binds at N–H and loses L as HL", "what_changes": "the ligand L", "here": "Cp"}, {"series": "on β-Si₃N₄(0001) with 6.0 NH₂ and 6.0 NH per nm²: a precursor of Co binds at N–H and loses Cp as CpH", "what_changes": "the rest of the precursor", "here": "CoCp₂"}], "method": {"slab": "The slab was cut from the bulk crystal, with five atomic planes. Its lowest layers are held at the bulk's places, and their cut bonds are capped with H. Its top was annealed with the learned potential PET-MAD-S 1.6, and r²SCAN+rVV10 then chose among several forms. The cell has r²SCAN+rVV10's own lattice constants. The crystal's own narrow channels run straight through the slab, to its held back. For this record DFT relaxed all but the 60 held atoms of the slab's 159 (Si₄₅N₆₉H₄₅), in a periodic cell of 13.16 by 13.16 Å at 120° (1.50 nm²) that is 27.5 Å high.", "dft": "Plane-wave PAW DFT in our DFT code, with a cutoff of 510 eV (around which the plane waves fade out), the Γ point alone, Gaussian smearing of 0.01 eV and a dipole correction. Each gas is one molecule in a box, at the same cutoff. Structures were converged on r²SCAN+rVV10's own forces, to 0.03 eV/Å unless a doubt says otherwise, by our optimiser, in which a learned potential only chooses the next point. Each energy is then a single point with a search for lower electronic states, magnetic ones included. The values in HSE06-D3(BJ), rev-vdW-DF2 and RPBE are such single points on r²SCAN+rVV10's structures, and not those methods' own minima or saddles. RPBE has no dispersion term, so can put a state that dispersion binds, as it does a large adsorbed molecule, far too high.", "search": "Paths were searched with the potential PET-MAD (PET-MAD-S 1.6, learned from r²SCAN without spin), with D3(BJ) added. From 18 choices of reacting atoms it relaxed 252 poses with the bonds half made, tried to climb from 33 of them to saddles, and drove the bonds from 20 other starts, and found 39 paths, repeats included. The choices were of these sorts: at an NH₂ bonded to one Si, with that group's own hydrogen; at an NH bonded to two Si, with that group's own hydrogen; at an NH₂ bonded to one Si, with the proton of a neighbour, an NH bonded to two Si; at an NH bonded to two Si, with the proton of a neighbour, an NH₂ bonded to one Si; at an NH bonded to two Si, with that group's own hydrogen, from a start that also touches an NH₂ bonded to one Si; at an NH₂ bonded to one Si, with that group's own hydrogen, from a start that also touches an NH bonded to two Si; at an NH₂ bonded to one Si, with that group's own hydrogen, from a start that also touches an NH₂ bonded to one Si. A second learned potential made 179 further searches for saddles and relaxed 200 poses of the adsorbed gas. The path that is given began as the second potential's proposal. 10 of the lowest paths were then tried in DFT. The record gives one that runs downhill from the gas if there is one, and otherwise the lowest, preferring those without side reactions. Each saddle has a negative curvature in DFT, and was followed down on both sides. A lower path, or another reaction altogether, may exist. Any barrier between the gas and the path's start wasn't searched for in DFT.", "clusters": "A value “on a cluster” is the slab's in HSE06-D3(BJ), plus the named method's less HSE06-D3(BJ)'s on C10H21CoN3Si3, which is cut from each structure around the reacting atoms, with H on its 8 cut bonds. A gas is its own cluster. Those runs are our DFT code's, all-electron and scalar-relativistic, with the functionals in x2c-TZVPPall with added diffuse functions, and with no counterpoise correction. Whatever the cluster leaves out, such as most of a molecule's binding by dispersion, stays the hybrid's. As a test of the cut, the change from r²SCAN+rVV10 to HSE06-D3(BJ) in the barrier differs by 0.00 eV between cluster and slab, or 0% of that value.", "zero_point_terms": "They are harmonic, from the vibrations of 19 atoms at and around the reacting bonds, with all the others held. Each is for r²SCAN+rVV10's own states, and needn't suit a method whose value is between others. None is given for a value whose free molecule isn't wholly among those atoms.", "warnings": "The optimiser's points go through the program's interface for dynamics, which can warn of a trajectory's energy whenever the search jumps to an unrelated structure. A real change of electronic state at a given structure shows against its single point, and is then listed as a doubt."}, "known_errors": ["This sort of step missed our check against measurements. Against 4 measured apparent activation energies, of silanes with silica's OH and of water with Al–CH₃, with zero-point terms added, r²SCAN+rVV10 was off by 0.27 eV on average (31% of their mean size), and too low in 2. On the same structures the error was 0.26 eV (30%) in HSE06-D3(BJ), 0.28 eV (33%) in rev-vdW-DF2, 0.48 eV (56%) in RPBE. Of 5 differences over 0.3 eV between those cases, r²SCAN+rVV10 had the right sign in 3, and was off by 0.45 eV (55%) on average. One reference was measured in supercritical CO₂, and one is our slope through two measured rates. No barrier of a metal precursor, or on a nitride, was checked. As a rough test of energies, one molecule's ligand exchanges in r²SCAN+rVV10 released this share of a whole cycle's measured heat, which includes the film's condensation: 72% for Al₂O₃.", "In 97 random steps of this kind, searched with one potential, a second search with twice the tries found a path more than 0.1 eV lower, or one with no barrier, in 16, where barriers averaged 0.9 eV. Three slower ones hadn't ended, and neither search can find a mechanism that wasn't among its routes.", "On our structures, mostly of non-metals, VASP's single points repeated 133 of r²SCAN+rVV10's barriers to 0.008 eV on average (1% of their mean size), and 159 reaction energies to 0.012 eV (1%). A finer k-mesh moved such values by under 0.01 eV on average (under 1%), and by 0.17 eV at most.", "Energies are electronic ones, extrapolated to no smearing, with no zero-point, thermal or entropy terms and no spin–orbit coupling. They hold for this slab and coverage, and the slab's size wasn't varied for this case."], "doubts": ["Some of these results are doubtful; see the notes after them."], "reacting_bonds": {"site_and_mechanism": "at an NH₂ bonded to one Si, with that group's own hydrogen, from a start that also touches an NH bonded to two Si (as the search began, since a pair that it drew together doesn't meet on the path)", "bonds_to_form": ["H154–C161", "Co160–N151"], "bonds_to_break": ["N151–H154"], "pairs_that_the_search_drew_together": ["Co160–N99"], "bonds_free_to_break_or_stay": ["Co160–C161", "Co160–C162", "Co160–C163", "Co160–C164", "Co160–C165"]}, "outcome": "Two saddles were found on the path.", "values": [{"quantity": "barrier", "definition": "The energy of saddle 2 less that of the path's start. It's the path's largest rise from a minimum to a later saddle.", "eV": {"r²SCAN+rVV10": 1.98, "HSE06-D3(BJ)": 2.05, "rev-vdW-DF2": 2.0, "RPBE": 2.67, "ωB97M-V on a cluster": 2.24}, "agreement": "The slab's 3 methods with dispersion span 0.07 eV, or 4% of r²SCAN+rVV10's value.", "zero_point_term_to_add_eV": {"r²SCAN+rVV10": -0.13}}, {"quantity": "saddle's energy from the gas", "definition": "The energy of saddle 2 less that of the reactants apart. It's negative where the saddle lies below the gas's level.", "eV": {"r²SCAN+rVV10": 1.44, "HSE06-D3(BJ)": 1.48, "rev-vdW-DF2": 1.54, "RPBE": 2.97, "ωB97M-V on a cluster": 1.68}, "agreement": "The slab's 3 methods with dispersion agree on the sign, and span 0.10 eV, or 7% of r²SCAN+rVV10's value. RPBE, without dispersion, has the same sign as r²SCAN+rVV10."}, {"quantity": "reverse barrier", "definition": "The energy of saddle 2 less that of the path's end. It's the largest such rise on the way back from the path's end.", "eV": {"r²SCAN+rVV10": 0.35, "HSE06-D3(BJ)": 0.3, "rev-vdW-DF2": 0.36, "RPBE": 0.44, "ωB97M-V on a cluster": 0.43}, "agreement": "The slab's 3 methods with dispersion span 0.06 eV, or 17% of r²SCAN+rVV10's value.", "zero_point_term_to_add_eV": {"r²SCAN+rVV10": -0.13}}, {"quantity": "largest rise", "definition": "Each method's own largest rise from one state to a later one, between the reactants and the products, among the states that it calculated. In r²SCAN+rVV10 it's from the path's start to saddle 2.", "eV": {"r²SCAN+rVV10": 1.98, "HSE06-D3(BJ)": 2.05, "rev-vdW-DF2": 2.14, "RPBE": 2.97, "ωB97M-V on a cluster": 2.24}, "agreement": "The slab's 3 methods with dispersion span 0.16 eV, or 8% of r²SCAN+rVV10's value.", "zero_point_term_to_add_eV": {"r²SCAN+rVV10": -0.13}}, {"quantity": "adsorption energy", "definition": "The energy of the path's start less that of the reactants apart. It's negative where the gas binds, before it reacts. Only places near the reacting sites were searched.", "eV": {"r²SCAN+rVV10": -0.54, "HSE06-D3(BJ)": -0.57, "rev-vdW-DF2": -0.46, "RPBE": 0.3, "ωB97M-V on a cluster": -0.56}, "agreement": "The slab's 3 methods with dispersion agree on the sign, and span 0.11 eV, or 20% of r²SCAN+rVV10's value. RPBE, without dispersion, has the opposite sign to r²SCAN+rVV10."}, {"quantity": "reaction energy", "definition": "The energy of the products apart less that of the reactants apart. It's negative where the step releases energy. The surface after was relaxed from this path's end, and may not be in its lowest form.", "eV": {"r²SCAN+rVV10": 1.18, "HSE06-D3(BJ)": 0.64, "rev-vdW-DF2": 1.68, "RPBE": 1.66, "ωB97M-V on a cluster": null}, "agreement": "The slab's 3 methods with dispersion agree on the sign, and span 1.04 eV, or 88% of r²SCAN+rVV10's value. RPBE, without dispersion, has the same sign as r²SCAN+rVV10."}, {"quantity": "reaction energy to the lowest product found", "definition": "The same equation's energy, to the lowest product of a separate search over sites and conformers, which a learned potential proposed and DFT relaxed. No path to that product was calculated. This case's series take this value. Its route or site, before it relaxed: at an NH bonded to two Si, with that group's own hydrogen, from a start that also touches an NH₂ bonded to one Si. In it N101 is bonded to Si89, Si65 and Co160; N134 is bonded to H140, H137, Si86 and Co160; Co160 is bonded to N101, N134, C162 and C161. It's the lower of the two in r²SCAN+rVV10, but in RPBE the product of the plain reaction energy lies lower.", "eV": {"r²SCAN+rVV10": 0.93, "HSE06-D3(BJ)": 0.26, "rev-vdW-DF2": 1.54, "RPBE": 1.83}, "agreement": "The slab's 3 methods with dispersion agree on the sign, and span 1.28 eV, or 138% of r²SCAN+rVV10's value. RPBE, without dispersion, has the same sign as r²SCAN+rVV10."}, {"quantity": "reaction energy before anything leaves", "definition": "The energy of the path's end less that of the reactants apart.", "eV": {"r²SCAN+rVV10": 1.09, "HSE06-D3(BJ)": 1.19, "rev-vdW-DF2": 1.18, "RPBE": 2.53, "ωB97M-V on a cluster": 1.25}, "agreement": "The slab's 3 methods with dispersion agree on the sign, and span 0.10 eV, or 9% of r²SCAN+rVV10's value. RPBE, without dispersion, has the same sign as r²SCAN+rVV10."}, {"quantity": "desorption energy of what leaves", "definition": "The energy of the products apart less that of the path's end. It includes the surface's relaxation afterwards, and no barrier to it was searched for.", "eV": {"r²SCAN+rVV10": 0.09, "HSE06-D3(BJ)": -0.54, "rev-vdW-DF2": 0.5, "RPBE": -0.87, "ωB97M-V on a cluster": null}, "agreement": "The slab's 3 methods with dispersion disagree on the sign, and span 1.04 eV. RPBE, without dispersion, has the opposite sign to r²SCAN+rVV10.", "zero_point_term_to_add_eV": {"r²SCAN+rVV10": -0.07}}], "rate_constants": {"about": "log₁₀ of rates in s⁻¹ over one saddle at one site, by harmonic transition-state theory. Each takes its method's energies, and r²SCAN+rVV10's quantum vibrations of the atoms that the zero-point terms cover, with those under 50 cm⁻¹ raised to that. The spread is that of the methods with dispersion. It isn't the whole error, since tunnelling, other paths, anharmonic motion and the other atoms' entropy are left out. None is given where a barrier is too low for the theory, or from a molecule that the method binds by under 3kT. They haven't been checked against measurements, and aren't rates of growth or etching.", "tables": [{"of": "From the path's start over saddle 2. The molecule can desorb instead, so this doesn't rank gases by how readily they react.", "rates": [{"celsius": 100, "log10_per_second": {"r²SCAN+rVV10": -12.9, "HSE06-D3(BJ)": -13.8, "rev-vdW-DF2": -13.1, "RPBE": null, "ωB97M-V on a cluster": -16.3}, "spread_in_decades": 3.4}, {"celsius": 200, "log10_per_second": {"r²SCAN+rVV10": -7.6, "HSE06-D3(BJ)": -8.3, "rev-vdW-DF2": -7.7, "RPBE": null, "ωB97M-V on a cluster": -10.3}, "spread_in_decades": 2.7}, {"celsius": 300, "log10_per_second": {"r²SCAN+rVV10": -4.1, "HSE06-D3(BJ)": -4.7, "rev-vdW-DF2": -4.2, "RPBE": null, "ωB97M-V on a cluster": -6.4}, "spread_in_decades": 2.3}, {"celsius": 400, "log10_per_second": {"r²SCAN+rVV10": -1.7, "HSE06-D3(BJ)": -2.2, "rev-vdW-DF2": -1.8, "RPBE": null, "ωB97M-V on a cluster": -3.6}, "spread_in_decades": 1.9}]}, {"of": "Backwards from the path's end over saddle 2. The molecule can desorb instead, so this doesn't rank gases by how readily they react.", "rates": [{"celsius": 100, "log10_per_second": {"r²SCAN+rVV10": null, "HSE06-D3(BJ)": null, "rev-vdW-DF2": 9.5, "RPBE": null, "ωB97M-V on a cluster": null}}, {"celsius": 200, "log10_per_second": {"r²SCAN+rVV10": null, "HSE06-D3(BJ)": null, "rev-vdW-DF2": 10.2, "RPBE": null, "ωB97M-V on a cluster": null}}, {"celsius": 300, "log10_per_second": {"r²SCAN+rVV10": null, "HSE06-D3(BJ)": null, "rev-vdW-DF2": 10.7, "RPBE": null, "ωB97M-V on a cluster": null}}, {"celsius": 400, "log10_per_second": {"r²SCAN+rVV10": null, "HSE06-D3(BJ)": null, "rev-vdW-DF2": 11.0, "RPBE": null, "ωB97M-V on a cluster": null}}]}]}, "notes": ["In HSE06-D3(BJ) the atoms' moments differ much from r²SCAN+rVV10's in saddle 1.", "ωB97M-V on a cluster gave no energy for saddle 1 and the surface after the step. A closed shell or a doublet on the cluster can't stand for the slab's spin."], "states": {"about": "All of these are r²SCAN+rVV10's, unless a key names another method. An atom's number is its place in the cell, and a bonded neighbour is any atom within about 1.3 times the sum of the covalent radii, which at a saddle can be a mere contact. Energies count from the surface before the step, with any arriving gas far away. An imaginary wavenumber is from DFT's curvature along a direction that the optimiser's model gave, so its size is a lower limit. Stiff vibrations are the harmonic ones above 1300 cm⁻¹, of the atoms around the reacting bonds alone. Atoms' moments are Hirshfeld's. A slab's gap and edges are those of the whole thin slab at its k-points, surface states and underside included, so they aren't the material's own. Where a molecule has no bound empty level, its LUMO is a state of its box. The dipole is the whole cell's, and is positive where its positive end is on top.", "in_order": [{"state": "the surface before the step", "is": "a minimum", "lengths_Å": {"N151–H154": 1.01}, "stiff_vibrations_per_cm": [1538, 3417, 3520, 3623], "bonded_neighbours_Å": {"N99": "H132 1.02, Si72 1.71, Si85 1.71", "N151": "H157 1.01, H154 1.01, Si91 1.73", "H154": "N151 1.01"}, "bader_charges_e": {"N99": -2.03, "N151": -1.56, "H154": 0.36}, "gap_eV": {"r²SCAN+rVV10": 3.73, "HSE06-D3(BJ)": 4.21}, "band_edges_from_the_vacuum_eV": {"r²SCAN+rVV10": {"highest_filled": -4.25, "lowest_empty": -0.52}, "HSE06-D3(BJ)": {"highest_filled": -4.84, "lowest_empty": -0.63}}, "dipole_e_Å": 0.76}, {"state": "the arriving gas", "is": "a molecule of CoC₁₀H₁₀", "lengths_Å": {"Co160–C161": 2.12, "Co160–C162": 2.06, "Co160–C163": 2.12, "Co160–C164": 2.09, "Co160–C165": 2.07}, "bonded_neighbours_Å": {"Co160": "10 C at 2.06 to 2.12", "C161": "H166 1.08, C165 1.41, C162 1.43, Co160 2.12", "C162": "H167 1.08, C161 1.43, C163 1.43, Co160 2.06", "C163": "H168 1.08, C164 1.41, C162 1.43, Co160 2.12", "C164": "H169 1.08, C163 1.41, C165 1.44, Co160 2.09", "C165": "H170 1.08, C161 1.41, C164 1.44, Co160 2.07"}, "bader_charges_e": {"Co160": 0.79, "C161": -0.1, "C162": -0.14, "C163": -0.1, "C164": -0.12, "C165": -0.13}, "moments_muB": {"molecule": 1.0, "Co160": 0.81}, "homo_lumo_gap_eV": {"r²SCAN+rVV10": 0.87, "HSE06-D3(BJ)": 2.43}}, {"state": "the path's start", "is": "a minimum", "energy_eV": -0.54, "lengths_Å": {"H154–C161": 2.93, "Co160–N151": 3.93, "N151–H154": 1.01, "Co160–N99": 5.73, "Co160–C161": 2.11, "Co160–C162": 2.09, "Co160–C163": 2.07, "Co160–C164": 2.13, "Co160–C165": 2.06}, "bonded_neighbours_Å": {"N99": "H132 1.02, Si85 1.71, Si72 1.71", "N151": "H157 1.01, H154 1.01, Si91 1.72", "H154": "N151 1.01", "Co160": "10 C at 2.05 to 2.13", "C161": "H166 1.08, C162 1.41, C165 1.43, Co160 2.11", "C162": "H167 1.08, C161 1.41, C163 1.44, Co160 2.09", "C163": "H168 1.08, C164 1.41, C162 1.44, Co160 2.07", "C164": "H169 1.08, C163 1.41, C165 1.43, Co160 2.13", "C165": "H170 1.08, C164 1.43, C161 1.43, Co160 2.06"}, "bader_charges_e": {"N99": -2.02, "N151": -1.57, "H154": 0.37, "Co160": 0.79, "C161": -0.11, "C162": -0.12, "C163": -0.13, "C164": -0.1, "C165": -0.14, "sum over the atoms from the gas": -0.02}, "moments_muB": {"cell": 1.0, "Co160": 0.82}, "gap_eV": {"r²SCAN+rVV10": 0.9, "HSE06-D3(BJ)": 2.45}, "dipole_e_Å": 0.73}, {"state": "saddle 1", "is": "a saddle", "energy_eV": 0.73, "lengths_Å": {"H154–C161": 2.17, "Co160–N151": 2.66, "N151–H154": 1.02, "Co160–N99": 4.73, "Co160–C161": 3.0, "Co160–C162": 2.63, "Co160–C163": 2.06, "Co160–C164": 2.14, "Co160–C165": 2.75}, "angles_deg": {"N151–H154–C161": 172, "Co160–C161–H154": 53, "H154–N151–Co160": 66, "C161–Co160–N151": 68, "C162–Co160–N151": 88, "C163–Co160–N151": 117, "C164–Co160–N151": 104, "C165–Co160–N151": 74}, "imaginary_wavenumber_per_cm": 98, "bonded_neighbours_Å": {"N99": "H132 1.02, Si85 1.71, Si72 1.71", "N151": "H157 1.02, H154 1.02, Si91 1.76", "H154": "N151 1.02", "Co160": "C175 2.02, C174 2.06, C163 2.06, C173 2.10, C171 2.12, C172 2.13, C164 2.14", "C161": "H166 1.08, C162 1.41, C165 1.41", "C162": "H167 1.08, C161 1.41, C163 1.42", "C163": "H168 1.08, C162 1.42, C164 1.44, Co160 2.06", "C164": "H169 1.08, C165 1.41, C163 1.44, Co160 2.14", "C165": "H170 1.08, C161 1.41, C164 1.41"}, "bader_charges_e": {"N99": -2.0, "N151": -1.57, "H154": 0.37, "Co160": 0.83, "C161": -0.1, "C162": -0.1, "C163": -0.15, "C164": -0.15, "C165": -0.09}, "moments_muB": {"cell": 1.0, "Co160": 0.89}, "gap_eV": {"r²SCAN+rVV10": 0.97, "HSE06-D3(BJ)": 2.43}, "dipole_e_Å": 0.42}, {"state": "intermediate 1", "is": "a minimum", "energy_eV": 0.43, "lengths_Å": {"H154–C161": 2.37, "Co160–N151": 2.07, "N151–H154": 1.03, "Co160–N99": 4.23, "Co160–C161": 3.46, "Co160–C162": 2.96, "Co160–C163": 2.12, "Co160–C164": 2.28, "Co160–C165": 3.13}}, {"state": "saddle 2", "is": "a saddle", "energy_eV": 1.44, "lengths_Å": {"H154–C161": 1.3, "Co160–N151": 1.97, "N151–H154": 1.46, "Co160–N99": 4.14, "Co160–C161": 2.94, "Co160–C162": 2.23, "Co160–C163": 2.17, "Co160–C164": 2.9, "Co160–C165": 3.31}, "angles_deg": {"N151–H154–C161": 155, "Co160–C161–H154": 53, "H154–N151–Co160": 87, "C161–Co160–N151": 63, "C162–Co160–N151": 86, "C163–Co160–N151": 114, "C164–Co160–N151": 98, "C165–Co160–N151": 75}, "imaginary_wavenumber_per_cm": 1035, "bonded_neighbours_Å": {"N99": "H132 1.01, Si85 1.71, Si72 1.72", "N151": "H157 1.02, Si91 1.76, Co160 1.97", "H154": "C161 1.30", "Co160": "N151 1.97, C172 2.04, C173 2.08, C174 2.08, C171 2.11, C175 2.11, C163 2.17, C162 2.23", "C161": "H166 1.09, H154 1.30, C165 1.45, C162 1.47", "C162": "H167 1.08, C163 1.40, C161 1.47, Co160 2.23", "C163": "H168 1.08, C162 1.40, C164 1.44, Co160 2.17", "C164": "H169 1.08, C165 1.37, C163 1.44", "C165": "H170 1.08, C164 1.37, C161 1.45"}, "bader_charges_e": {"N99": -1.99, "N151": -1.6, "H154": 0.3, "Co160": 0.87, "C161": -0.16, "C162": -0.14, "C163": -0.11, "C164": -0.07, "C165": -0.05}, "moments_muB": {"cell": 1.0, "Co160": 0.96}, "gap_eV": {"r²SCAN+rVV10": 1.79, "HSE06-D3(BJ)": 3.11}, "dipole_e_Å": 0.59}, {"state": "the path's end", "is": "a minimum", "energy_eV": 1.09, "lengths_Å": {"H154–C161": 1.09, "Co160–N151": 1.91, "N151–H154": 2.65, "Co160–N99": 4.18, "Co160–C161": 3.08, "Co160–C162": 2.1, "Co160–C163": 2.11, "Co160–C164": 2.98, "Co160–C165": 3.43}, "bonded_neighbours_Å": {"N99": "H132 1.02, Si85 1.72, Si72 1.72", "N151": "H157 1.02, Si91 1.72, Co160 1.91", "H154": "C161 1.09", "Co160": "N151 1.91, C172 2.08, C162 2.10, C163 2.11, C174 2.12, C175 2.12, C171 2.13, C173 2.13", "C161": "H154 1.09, H166 1.10, C165 1.49, C162 1.51", "C162": "H167 1.08, C163 1.40, C161 1.51, Co160 2.10", "C163": "H168 1.08, C162 1.40, C164 1.46, Co160 2.11", "C164": "H169 1.08, C165 1.34, C163 1.46", "C165": "H170 1.08, C164 1.34, C161 1.49"}, "bader_charges_e": {"N99": -2.0, "N151": -1.68, "H154": 0.06, "Co160": 0.9, "C161": 0.05, "C162": -0.12, "C163": -0.1, "C164": -0.04, "C165": -0.04}, "moments_muB": {"cell": 1.0, "Co160": 0.96}, "gap_eV": {"r²SCAN+rVV10": 1.66, "HSE06-D3(BJ)": 2.82}, "dipole_e_Å": 0.88}, {"state": "the surface after the step", "is": "a minimum", "lengths_Å": {"Co160–N151": 1.84, "Co160–N99": 3.64}, "stiff_vibrations_per_cm": [3425, 3570], "bonded_neighbours_Å": {"N99": "H132 1.02, Si85 1.71, Si72 1.71", "N151": "H157 1.01, Si91 1.70, Co160 1.84", "Co160": "N151 1.84, C174 2.13, C173 2.19, C175 2.20, C172 2.31, C171 2.31"}, "bader_charges_e": {"N99": -2.02, "N151": -1.69, "Co160": 1.0}, "moments_muB": {"cell": 3.0, "Co160": 2.43, "N151": 0.16}, "gap_eV": {"r²SCAN+rVV10": 1.53, "HSE06-D3(BJ)": 3.29}, "band_edges_from_the_vacuum_eV": {"r²SCAN+rVV10": {"highest_filled": -4.5, "lowest_empty": -2.98}, "HSE06-D3(BJ)": {"highest_filled": -5.07, "lowest_empty": -1.79}}, "dipole_e_Å": 0.54}, {"state": "the leaving gas", "is": "a molecule of C₅H₆", "lengths_Å": {"H154–C161": 1.1}, "bonded_neighbours_Å": {"H154": "C161 1.10", "C161": "H166 1.10, H154 1.10, C162 1.50, C165 1.50", "C162": "H167 1.08, C163 1.35, C161 1.50", "C163": "H168 1.08, C162 1.35, C164 1.46", "C164": "H169 1.08, C165 1.35, C163 1.46", "C165": "H170 1.08, C164 1.35, C161 1.50"}, "bader_charges_e": {"H154": 0.03, "C161": 0.02, "C162": -0.05, "C163": -0.04, "C164": -0.04, "C165": -0.05}, "homo_lumo_gap_eV": {"r²SCAN+rVV10": 4.15, "HSE06-D3(BJ)": 5.0}}]}, "structures": {"about": "Positions in Å of the reacting groups and the atoms that hold them, with the vacuum along +z. The slab is periodic in its plane, so two bonded atoms may be printed a cell apart. The minima and saddles are r²SCAN+rVV10's.", "the path's start": "Si72 -1.16 2.41 11.56; Si85 1.54 2.21 13.02; Si91 1.15 5.16 13.02; N99 -0.15 2.42 12.94; H132 -0.49 3.10 13.62; N151 0.13 5.09 14.41; H154 0.58 4.88 15.29; H157 -0.56 5.82 14.51; Co160 -1.45 4.79 17.99; C161 0.12 6.20 17.86; C162 -0.14 5.86 19.21; C163 -1.51 6.21 19.49; C164 -2.07 6.79 18.34; C165 -1.10 6.69 17.30; H166 1.05 6.05 17.33; H167 0.56 5.42 19.90; H168 -2.00 6.07 20.44; H169 -3.09 7.13 18.23; H170 -1.23 7.01 16.28; C171 -3.13 3.61 17.43; C172 -2.12 3.64 16.42; C173 -0.93 3.03 16.94; C174 -1.16 2.74 18.30; C175 -2.52 3.13 18.61; H176 -4.13 3.99 17.34; H177 -2.24 4.01 15.41; H178 -0.01 2.87 16.39; H179 -0.45 2.32 19.00; H180 -2.99 3.04 19.58", "saddle 1": "Si72 -1.16 2.41 11.56; Si85 1.55 2.22 13.03; Si91 1.16 5.17 13.03; N99 -0.15 2.44 12.94; H132 -0.52 3.05 13.66; N151 0.26 5.30 14.53; H154 0.91 5.76 15.17; H157 -0.52 5.94 14.41; Co160 -0.16 4.70 17.10; C161 2.16 6.57 16.74; C162 2.32 5.45 17.58; C163 1.21 5.40 18.47; C164 0.35 6.50 18.13; C165 0.96 7.22 17.08; H166 2.86 6.87 15.97; H167 3.15 4.76 17.58; H168 1.15 4.80 19.36; H169 -0.50 6.84 18.71; H170 0.54 8.09 16.59; C171 -2.25 4.38 17.28; C172 -1.76 3.65 16.18; C173 -0.75 2.74 16.63; C174 -0.60 2.92 18.02; C175 -1.49 3.97 18.42; H176 -3.01 5.15 17.26; H177 -2.09 3.78 15.16; H178 -0.17 2.07 16.01; H179 0.10 2.40 18.66; H180 -1.59 4.36 19.42", "saddle 2": "Si72 -1.16 2.41 11.56; Si85 1.55 2.23 13.03; Si91 1.16 5.21 13.12; N99 -0.15 2.43 12.94; H132 -0.51 3.06 13.65; N151 0.36 5.46 14.67; H154 1.39 6.26 15.34; H157 -0.46 6.04 14.47; Co160 -0.03 4.66 16.43; C161 2.22 6.54 16.30; C162 2.03 5.26 17.00; C163 1.14 5.48 18.06; C164 0.82 6.88 18.10; C165 1.50 7.51 17.10; H166 3.17 6.78 15.82; H167 2.62 4.37 16.85; H168 0.97 4.80 18.88; H169 0.13 7.34 18.79; H170 1.42 8.56 16.87; C171 -2.11 4.55 16.80; C172 -1.68 3.64 15.79; C173 -0.75 2.71 16.37; C174 -0.56 3.10 17.71; C175 -1.40 4.23 17.98; H176 -2.80 5.36 16.66; H177 -2.04 3.65 14.78; H178 -0.23 1.91 15.88; H179 0.13 2.64 18.40; H180 -1.46 4.77 18.92", "the path's end": "Si72 -1.16 2.41 11.56; Si85 1.55 2.23 13.03; Si91 1.17 5.21 13.14; N99 -0.15 2.44 12.95; H132 -0.47 3.15 13.61; N151 0.28 5.37 14.60; H154 2.54 6.53 15.38; H157 -0.60 5.83 14.37; Co160 0.02 4.78 16.41; C161 2.66 6.38 16.44; C162 2.02 5.10 16.95; C163 1.19 5.46 18.02; C164 1.17 6.91 18.15; C165 2.01 7.45 17.26; H166 3.74 6.36 16.61; H167 2.52 4.14 16.87; H168 0.95 4.82 18.86; H169 0.56 7.45 18.87; H170 2.20 8.50 17.11; C171 -2.09 4.81 16.75; C172 -1.72 3.79 15.82; C173 -0.87 2.85 16.48; C174 -0.67 3.32 17.78; C175 -1.42 4.54 17.95; H176 -2.71 5.66 16.53; H177 -2.05 3.74 14.80; H178 -0.41 1.97 16.05; H179 -0.04 2.86 18.53; H180 -1.46 5.13 18.85"}, "notes_on_the_results": {"doubts": ["The program warned of the electronic state or energy of the lowest product (changed spin).", "The total spin changes between the path's end and the products apart. The crossing between the spin states wasn't calculated, and may lie higher or slow the step.", "The program warned of the electronic state or energy of the surface after the step (changed spin)."]}, "run_times": ["search for the step's paths with the learned potential PET-MAD and D3(BJ) (180 atoms): 15,424 s on 16 vCPUs (AMD EPYC).", "first guesses at the step's saddles with the learned potential PET-MAD and D3(BJ) (180 atoms): 527 s on 16 vCPUs (Intel Xeon).", "searches for saddles and their ends with a learned potential, and not DFT, 3 runs (180 atoms): 48 to 776 s each on one shared H100.", "turning groups about their bonds, with no energies: 4 s on 4 vCPUs (AMD EPYC).", "relaxations with a learned potential, and not DFT, 2 runs (169 to 180 atoms): 46 to 63 s each on one shared H100.", "checks of the proposed structures with the learned potential PET-MAD and D3(BJ), 2 runs (180 atoms): 56 to 1,340 s each on 8 vCPUs (AMD EPYC, Intel Xeon).", "r²SCAN+rVV10 relaxation in our DFT code, with the learned potential PET-MAD choosing the steps, 10 runs (159 to 180 atoms): 34 to 1,318 s each on 16 vCPUs (AMD EPYC, Intel Xeon).", "r²SCAN+rVV10 single point in our DFT code, with a search for lower electronic states, 15 runs (159 to 180 atoms): 48 to 349 s each on 16 vCPUs (AMD EPYC, Intel Xeon).", "r²SCAN+rVV10 relaxation of a molecule in our DFT code, with the learned potential PET-MAD choosing the steps (21 atoms): 68 s on 16 vCPUs (AMD EPYC).", "r²SCAN+rVV10 single point of a molecule in our DFT code, with a search for lower electronic states (21 atoms): 27 s on 16 vCPUs (AMD EPYC).", "r²SCAN+rVV10 search for saddles and their ends in our DFT code, with the learned potential PET-MAD choosing the steps, 3 runs (180 atoms): 3,959 to 5,711 s each on 16 vCPUs (AMD EPYC, Intel Xeon).", "search for the lowest product with the learned potential PET-MAD and D3(BJ) (180 atoms): 653 s on 16 vCPUs (Intel Xeon).", "r²SCAN+rVV10 relaxation of a molecule in our DFT code, with the learned potential PET-MAD choosing the steps, 2 runs (11 atoms): 30 to 40 s each on 8 vCPUs (AMD EPYC, Intel Xeon).", "r²SCAN+rVV10 single point of a molecule in our DFT code, with a search for lower electronic states, 2 runs (11 atoms): 42 to 56 s each on 8 vCPUs (AMD EPYC, Intel Xeon).", "rev-vdW-DF2 single point in our DFT code, with a search for lower electronic states, 2 runs (159 to 169 atoms): 31 to 136 s each on 16 vCPUs (AMD EPYC).", "RPBE single point in our DFT code, with a search for lower electronic states, 2 runs (159 to 169 atoms): 21 to 87 s each on 16 vCPUs (AMD EPYC).", "HSE06-D3(BJ) single point in our DFT code, with a search for lower electronic states, 2 runs (159 to 169 atoms): 18 to 35 s each on one H200.", "ωB97M-V single point in our DFT code, with a search for lower electronic states (169 atoms): 50 s on one H200.", "rev-vdW-DF2 single point of a molecule in our DFT code, with a search for lower electronic states (21 atoms): 26 s on 16 vCPUs (AMD EPYC).", "RPBE single point of a molecule in our DFT code, with a search for lower electronic states (21 atoms): 19 s on 16 vCPUs (AMD EPYC).", "HSE06-D3(BJ) single point of a molecule in our DFT code, with a search for lower electronic states (21 atoms): 13 s on one H200.", "rev-vdW-DF2 single point of a molecule in our DFT code, with a search for lower electronic states (11 atoms): 32 s on 8 vCPUs (Intel Xeon).", "RPBE single point of a molecule in our DFT code, with a search for lower electronic states (11 atoms): 15 s on 8 vCPUs (Intel Xeon).", "HSE06-D3(BJ) single point of a molecule in our DFT code, with a search for lower electronic states (11 atoms): 37 s on 8 vCPUs (Intel Xeon).", "rev-vdW-DF2 single points on 5 structures in our DFT code, with a search for lower electronic states (180 atoms): 419 s on 16 vCPUs (AMD EPYC).", "RPBE single points on 5 structures in our DFT code, with a search for lower electronic states (180 atoms): 360 s on 16 vCPUs (AMD EPYC).", "HSE06-D3(BJ) single points on 5 structures in our DFT code, with a search for lower electronic states (180 atoms): 106 s on one H200.", "r²SCAN+rVV10 force constants by finite differences in our DFT code, 7 runs (21 to 180 atoms): 401 to 3,507 s each on 16 vCPUs (AMD EPYC, Intel Xeon).", "r²SCAN+rVV10 force constants by finite differences in our DFT code (11 atoms): 333 s on 8 vCPUs (Intel Xeon).", "single points of a molecule or a capped cluster in HSE06-D3(BJ), ωB97M-V, r²SCAN+rVV10, in a triple-zeta basis, in our DFT code, 3 runs (11 to 21 atoms): 11 to 134 s each on 8 vCPUs (AMD EPYC).", "single points of a molecule or a capped cluster in HSE06-D3(BJ), ωB97M-V, r²SCAN+rVV10, in a triple-zeta basis, in our DFT code, 3 runs (38 atoms): 241 to 292 s each on 16 vCPUs (AMD EPYC)."]}